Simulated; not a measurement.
{"material": "amorphous Si₅₀S₅₀", "nominal_atomic_percent": {"S": 50.0, "Si": 50.0}, "how_its_cells_were_made": "A learned potential (a NEP) cooled 6 melts of about 100 atoms (starting temperature 1200 K) at 0.7 K/ps, under 0.3 GPa, and another, PET-MAD, annealed them. VASP, in r²SCAN+rVV10 without spin, then relaxed each glass's atoms and volume at 0 K. The melts were cooled under a load, which was chosen to bring six trial glasses near their measured densities. So fast a quench leaves more disorder than a real glass has, and the composition may really crystallise or unmix.", "cell": "Number 4 of 6. One cell's values scatter about the glass's.", "atoms_in_the_cell": {"S": 50, "Si": 50}, "structure": {"method": "A learned potential's quench, last relaxed in r²SCAN+rVV10 by our DFT code.", "cubic_cell_side_angstrom": 13.6, "positions_angstrom": {"S": [[13.24, 4.52, 13.34], [5.66, 13.51, 1.56], [6.29, 1.1, 9.69], [12.74, 4.25, 5.07], [6.09, 4.39, 8.07], [12.8, 6.29, 9.56], [9.63, 3.99, 0.03], [0.67, 1.39, 6.56], [13.46, 7.99, 7.0], [0.27, 10.73, 11.16], [3.39, 2.6, 9.26], [0.12, 2.7, 10.36], [4.28, 13.06, 8.0], [6.87, 11.25, 7.45], [9.92, 12.99, 4.06], [0.65, 12.52, 1.6], [8.4, 1.76, 7.1], [2.18, 10.51, 4.32], [11.3, 1.7, 12.27], [3.94, 8.13, 6.34], [4.48, 7.37, 13.19], [7.5, 10.62, 3.92], [1.47, 1.65, 0.04], [7.85, 6.23, 1.41], [11.32, 10.89, 0.15], [3.16, 0.23, 4.18], [4.61, 10.12, 2.09], [1.6, 9.0, 0.73], [11.53, 10.01, 4.97], [8.35, 12.18, 12.35], [10.57, 5.94, 6.9], [12.45, 11.08, 8.34], [7.54, 4.19, 4.81], [2.77, 3.75, 5.44], [11.39, 6.37, 2.1], [8.9, 3.06, 10.35], [5.52, 4.05, 11.56], [4.91, 3.1, 2.75], [8.33, 2.07, 2.48], [1.32, 7.3, 11.57], [1.43, 13.2, 9.43], [8.06, 8.21, 6.08], [4.12, 6.93, 9.66], [4.13, 0.33, 11.66], [9.43, 13.29, 9.55], [8.05, 9.36, 0.35], [2.71, 9.95, 9.07], [11.91, 1.44, 2.1], [1.3, 2.57, 3.02], [6.35, 0.77, 4.98]], "Si": [[6.84, 10.79, 12.92], [5.51, 7.49, 11.3], [10.33, 2.65, 7.43], [11.65, 12.68, 7.16], [3.58, 10.24, 11.2], [5.1, 11.64, 0.65], [5.4, 10.91, 3.96], [9.64, 5.13, 1.86], [11.07, 2.81, 5.17], [10.4, 6.81, 12.07], [6.73, 2.5, 3.79], [12.11, 6.33, 0.07], [12.24, 3.56, 11.69], [10.11, 9.05, 8.72], [12.97, 9.97, 6.57], [3.87, 10.19, 5.64], [9.5, 10.39, 12.72], [5.15, 13.21, 3.64], [11.64, 7.36, 8.07], [5.47, 3.09, 9.65], [3.34, 0.5, 9.67], [1.42, 13.12, 13.25], [0.78, 2.96, 5.17], [5.89, 9.8, 10.99], [8.11, 7.89, 8.25], [1.07, 11.4, 5.92], [4.39, 8.6, 8.37], [9.82, 4.63, 8.62], [2.75, 8.47, 12.59], [8.3, 1.45, 9.21], [13.28, 13.33, 5.57], [10.2, 11.56, 5.69], [8.16, 10.34, 5.98], [7.7, 5.61, 8.94], [9.3, 3.62, 3.67], [0.35, 1.01, 1.72], [0.23, 12.86, 11.24], [3.31, 2.33, 3.91], [8.54, 5.76, 13.0], [2.94, 11.51, 7.44], [12.3, 9.72, 12.21], [6.5, 9.56, 8.75], [0.04, 8.06, 13.14], [12.41, 1.01, 10.6], [3.41, 12.12, 12.6], [11.11, 0.75, 8.67], [6.97, 5.62, 11.23], [11.63, 0.69, 4.16], [11.15, 5.26, 10.45], [10.4, 8.96, 11.06]]}}, "density": {"method": "The volume that VASP's r²SCAN+rVV10 gave after the learned potential's quench.", "known_error": "It was about 4% under the measured density in 32 chalcogenide glasses and films.", "g_per_cm3": 1.99}, "thermal_conductivity": {"method": "Calculated by the harmonic theory of Allen and Feldman, in r²SCAN+rVV10 without spin, by our plane-wave PAW DFT code. That relaxed the cell's atoms again at its volume, to 0.003 eV/Å, and found its force constants by perturbation theory, at 300 eV and Γ. They were interpolated to 4×4×4 wavevectors, with the long-ranged forces of the Born charges. A mode's diffusivity sums its couplings to the others by the heat flux, and we gave that sum's delta function a Gaussian's standard deviation of 0.89 meV, which is four spacings of the lower half of the modes. The modes have Bose–Einstein statistics, and the structure is frozen at every temperature. Anharmonicity, the long free paths of sound waves, any electrons' heat and a film's interfaces are left out.", "known_error": "It usually reads low, and it failed its check on changes. For about 35 chalcogenide glasses and films at room temperature, it gave a median of about 0.75 of the measured value, and 0.6 to 1.15 for eight in ten. Most bulk selenides read about 0.7, as did Ge₂Sb₂Te₅, the best-measured film, while one laboratory's films and two Te-rich glasses mostly read high. It followed the changes among bulk Ge–Ga–Se glasses, but among like tellurides it did worse than assuming none. Other temperatures are unchecked, and many such glasses soften or crystallise below 600 K.", "at_300_k_w_per_m_k": 0.356, "along_x_y_and_z_at_300_k_w_per_m_k": [0.46, 0.319, 0.291], "by_temperature_w_per_m_k": {"100 K": 0.239, "150 K": 0.293, "200 K": 0.324, "250 K": 0.344, "300 K": 0.356, "400 K": 0.371, "500 K": 0.378, "600 K": 0.382}}, "dielectric_response": {"method": "Perturbation theory in r²SCAN+rVV10 by our DFT code, on one shifted k-point, with the ions' part from the harmonic modes at Γ. One soft mode can dominate that part in a cell.", "known_error": "These weren't checked against measurements, and defect levels in a quenched cell's gap can inflate them. In 99 chalcogenide cells the electronic constant was a median 6% above that of a method in VASP, and the static one 9%.", "electronic_dielectric_constant": 5.53, "static_dielectric_constant": 7.45, "mean_born_charges_e": {"S": -1.45, "Si": 1.45}}, "run_times": ["r²SCAN+rVV10 relaxation, perturbation theory with a field and Allen–Feldman sums in our DFT code (100 atoms): 389 s on 16 vCPUs (AMD EPYC)."]}